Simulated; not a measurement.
{"material": "amorphous SiO₂/largely crystalline HfO₂ with an oxide layer of 75% Li and 25% Dy", "family": "dipole layers between amorphous silica and largely crystalline hafnia", "design": {"dopant": "Li", "codopant": "Dy", "share": 25}, "added_cations_1e14_per_cm2": {"Dy": 1.81, "Li": 5.44}, "method": "Learned potentials made this structure. NEP89 quenched the two films, and PET-MAD relaxed them, and then, with every mass set to 25 u, melted the middle of the stack at 5000 K, held it at 3200 K for 4.5 ps, cooled it to 1400 K in 9 ps and then to 100 K, and relaxed it. r²SCAN in our DFT code at 500 eV (PAW, Γ point, dipole correction) then relaxed it for up to 12 steps, towards 0.12 eV/Å. Atoms tagged 0 stayed where the potentials put them, and those tagged 2 moved as one body. The undoped stacks' and crystalline oxides' values were calculated beforehand in our DFT code, with the same PAW files. A threshold shift is the vacuum step of a blank, which is the same stack with a layer of HfO₂, less this stack's. The learned potential is poor for open 4f shells, so it melted Y in place of Dy, and only the DFT relaxation tells the two apart. There Dy is trivalent, with its 4f electrons held in the core, so their levels are left out of the gap.", "check_against_measurements": "This method missed its check: for six elements, differences between mean shifts were 0.32 V off, where 0.25 was allowed and predicting no change gives 0.44. That supports a large change's direction, and not its size. The other quantities are unchecked. Measured with Dy alone, in other stacks: about −0.25 V from a 1 nm cap, of which an unknown share reached the interface (Van Elshocht et al., Journal of Vacuum Science and Technology B 27, 209, 2009). No measured shift was compared for Li.", "limits": "There is no silicon channel, gate metal or fixed charge, and the layer was put at the interface by hand. The potentials have no explicit long-range electrostatics. PET-MAD's energies favour large dipoles more than r²SCAN's do, so it probably exaggerates differences between layers. The slab's free faces can set its gap. The melt's height is fixed by an assumed volume for each oxide, which the added thickness mostly repeats.", "note": "This is one small glass. Its step scatters from glass to glass by 0.6 to 1.2 V, depending on the layer, so only the mean of many is a prediction. A state's shares are as our DFT code divides it among the atoms, and another division would give other shares.", "caution": "Some of these results are doubtful; see the notes after them.", "zero_of_the_shifts": "The blank only adds HfO₂ to HfO₂, which should shift nothing, yet its vacuum step lies 0.26 ± 0.05 V from that of the stack with no layer, for an unknown cause. So the zero of these shifts is unsure by about that much, and those from the blank were mostly more negative than the measured ones.", "threshold_shift_of_all_cells_V": {"mean": -0.707, "standard_error": 0.075, "cells": 128, "mean_from_the_stack_with_no_layer": -0.443}, "r2SCAN": {"vacuum_step_hafnia_less_silica_eV": -0.761, "slab_gap_eV": 3.997, "highest_filled_state_shares": {"O": 0.94, "Si": 0.0, "Hf": 0.05, "Dy": 0.0, "Li": 0.0}, "lowest_empty_state_shares": {"O": 0.41, "Si": 0.0, "Hf": 0.59, "Dy": 0.01, "Li": 0.0}, "threshold_shift_V": -0.788, "largest_force_left_eV_per_angstrom": 0.114, "dopants": {"Dy": {"effective_coordination_number": 4.46, "oxygen_bond_angstrom": 2.2, "share_of_its_oxygens_on_Si": 0.7, "share_of_its_oxygens_on_Hf": 0.6}, "Li": {"effective_coordination_number": 3.11, "oxygen_bond_angstrom": 1.957, "share_of_its_oxygens_on_Si": 0.54, "share_of_its_oxygens_on_Hf": 0.54}}, "Si_O_Si_bridges": 41, "oxygens_on_one_Si": 14, "O_O_bonds": 0}, "structure_from_the_learned_potentials": {"cell_angstrom": [10.5, 10.5, 28.0], "elements": "O O Si O O O O O O O Si O O O Si Si O O Si Si O O Si Si O O Si O Si Si O Si Si Si Si Si O Si Si O Si O Si O O O O O Si O O O O O O Si O O O O O O O Si O O Si O O O O O Hf O O Hf O O O O O Hf Hf Hf O Hf O O O O Hf O O O Hf O O Hf Hf O O O O O O O Hf O O O Hf Hf Hf O O O O O O O O Hf O O O Hf Hf Hf O Hf O Hf O O Hf O O O O Hf Hf Hf O O Dy O Li Li Li O Li Li O Dy Li O O O", "tags": "01011101001011010000100101111100011100000000010100001111011111011111100021121221221111222221221111221121121221112112212122112112122221121122122111111111111111", "positions_angstrom": [[8.918, 8.432, 8.362], [1.742, 1.547, 13.692], [9.775, 1.052, 7.128], [6.806, 9.235, 9.766], [9.03, 9.174, 11.105], [6.942, 1.348, 13.218], [4.837, 8.443, 7.96], [9.602, 7.134, 12.61], [6.283, 1.078, 8.576], [0.777, 1.049, 6.541], [5.714, 8.196, 13.364], [5.702, 6.305, 5.532], [0.889, 0.224, 10.993], [4.794, 6.756, 9.954], [7.134, 6.383, 6.404], [1.572, 3.159, 13.604], [3.78, 4.45, 5.277], [2.109, 9.531, 5.416], [1.842, 8.138, 6.258], [5.511, 2.351, 7.93], [7.258, 8.195, 12.891], [2.535, 3.349, 7.23], [4.111, 5.93, 5.927], [8.776, 3.467, 10.462], [6.579, 3.515, 7.707], [4.501, 8.206, 17.51], [0.449, 1.376, 9.978], [8.456, 6.887, 10.273], [8.841, 8.604, 12.694], [8.246, 8.456, 9.836], [4.159, 5.885, 7.551], [8.142, 3.76, 7.43], [2.794, 3.078, 8.8], [1.92, 5.038, 11.055], [3.768, 7.428, 11.043], [9.485, 6.152, 11.321], [8.94, 2.442, 6.829], [2.239, 0.499, 6.114], [9.228, 8.556, 6.771], [8.087, 7.658, 6.002], [5.133, 6.892, 8.394], [8.111, 5.044, 6.404], [3.501, 2.99, 5.966], [4.367, 2.756, 8.999], [4.866, 2.257, 6.456], [10.147, 2.616, 10.674], [2.849, 6.98, 5.608], [5.343, 3.291, 12.25], [3.508, 9.333, 8.289], [3.264, 0.193, 7.395], [6.653, 6.576, 7.946], [2.259, 8.384, 7.826], [5.656, 0.818, 11.132], [0.554, 5.904, 10.844], [3.114, 6.028, 11.734], [5.787, 0.027, 9.745], [0.204, 7.961, 6.314], [2.425, 4.435, 9.65], [7.513, 2.571, 10.868], [4.752, 8.261, 12.04], [5.035, 6.945, 14.184], [9.488, 9.604, 13.738], [8.663, 4.085, 8.94], [6.348, 2.086, 11.912], [4.188, 10.1, 9.601], [8.855, 4.693, 11.528], [6.934, 3.884, 15.912], [1.848, 1.909, 9.335], [2.73, 3.864, 14.534], [9.102, 10.183, 6.519], [2.8, 1.732, 5.183], [9.939, 0.973, 8.748], [10.325, 8.009, 22.39], [1.439, 10.486, 19.231], [9.17, 2.75, 17.917], [6.825, 2.761, 22.392], [1.695, 5.358, 19.212], [1.578, 4.054, 22.764], [3.325, 1.286, 21.003], [0.293, 1.366, 16.21], [10.323, 9.26, 20.806], [3.325, 2.759, 22.39], [3.757, 8.205, 15.593], [10.44, 1.077, 18.211], [5.553, 9.369, 14.482], [9.678, 3.157, 15.775], [8.575, 1.615, 22.817], [3.325, 6.536, 21.005], [6.826, 6.536, 21.004], [8.573, 9.304, 22.764], [8.575, 5.423, 21.292], [8.365, 0.662, 19.153], [10.326, 6.538, 21.001], [1.574, 1.613, 22.815], [2.562, 0.643, 15.4], [2.46, 9.49, 16.622], [3.404, 4.225, 17.506], [10.468, 4.456, 18.587], [3.325, 8.01, 22.392], [5.075, 1.613, 22.816], [1.176, 2.654, 18.822], [2.052, 7.903, 18.722], [10.324, 1.287, 21.004], [9.888, 6.491, 18.141], [4.415, 1.433, 15.216], [5.076, 6.863, 22.816], [3.371, 6.252, 18.225], [6.824, 9.259, 20.808], [10.324, 4.011, 20.81], [6.955, 10.495, 16.652], [6.915, 9.826, 18.479], [6.237, 0.77, 14.97], [6.826, 8.008, 22.391], [7.604, 2.438, 15.545], [3.183, 1.193, 17.575], [5.071, 4.054, 22.765], [8.572, 4.056, 22.766], [10.078, 9.599, 17.566], [6.825, 1.286, 21.004], [5.107, 5.836, 19.114], [8.577, 6.863, 22.817], [5.075, 0.173, 21.291], [0.417, 4.364, 16.656], [2.895, 9.55, 14.285], [3.325, 4.01, 20.806], [3.288, 2.784, 18.8], [7.178, 2.884, 19.062], [1.574, 0.174, 21.289], [2.941, 6.526, 16.204], [5.075, 5.424, 21.292], [5.074, 9.304, 22.765], [8.574, 0.175, 21.291], [6.825, 4.008, 20.808], [7.756, 8.116, 18.415], [3.238, 9.698, 18.479], [1.573, 9.304, 22.762], [6.538, 3.932, 17.497], [8.432, 4.754, 19.255], [3.325, 9.258, 20.807], [10.325, 2.76, 22.392], [0.081, 8.191, 18.809], [1.574, 5.424, 21.292], [1.574, 6.863, 22.816], [5.077, 10.293, 19.188], [7.448, 6.118, 17.924], [5.276, 2.465, 19.176], [0.313, 0.358, 12.862], [0.793, 8.878, 10.638], [4.136, 3.299, 15.948], [0.047, 3.467, 14.031], [9.734, 9.853, 15.646], [2.089, 4.856, 16.034], [5.607, 4.195, 15.101], [4.431, 4.786, 13.424], [2.874, 10.246, 11.159], [8.218, 4.879, 15.906], [2.584, 8.344, 10.535], [1.871, 3.834, 12.13]]}, "structure_after_r2SCAN": {"cell_angstrom": [10.5, 10.5, 28.0], "elements": "O O Si O O O O O O O Si O O O Si Si O O Si Si O O Si Si O O Si O Si Si O Si Si Si Si Si O Si Si O Si O Si O O O O O Si O O O O O O Si O O O O O O O Si O O Si O O O O O Hf O O Hf O O O O O Hf Hf Hf O Hf O O O O Hf O O O Hf O O Hf Hf O O O O O O O Hf O O O Hf Hf Hf O O O O O O O O Hf O O O Hf Hf Hf O Hf O Hf O O Hf O O O O Hf Hf Hf O O Dy O Li Li Li O Li Li O Dy Li O O O", "tags": "01011101001011010000100101111100011100000000010100001111011111011111100021121221221111222221221111221121121221112112212122112112122221121122122111111111111111", "positions_angstrom": [[8.918, 8.432, 8.362], [1.765, 1.532, 13.577], [9.775, 1.052, 7.128], [6.798, 9.223, 9.748], [9.061, 9.154, 11.05], [6.969, 1.436, 13.248], [4.837, 8.443, 7.96], [9.559, 7.115, 12.592], [6.283, 1.078, 8.576], [0.777, 1.049, 6.541], [5.696, 8.221, 13.264], [5.702, 6.305, 5.532], [0.893, 0.207, 10.951], [4.809, 6.737, 9.953], [7.134, 6.383, 6.404], [1.563, 3.136, 13.497], [3.78, 4.45, 5.277], [2.109, 9.531, 5.416], [1.842, 8.138, 6.258], [5.511, 2.351, 7.93], [7.247, 8.25, 12.803], [2.535, 3.349, 7.23], [4.111, 5.93, 5.927], [8.776, 3.461, 10.457], [6.579, 3.515, 7.707], [4.478, 8.151, 17.405], [0.45, 1.384, 9.969], [8.405, 6.872, 10.26], [8.844, 8.609, 12.634], [8.227, 8.441, 9.82], [4.159, 5.885, 7.551], [8.142, 3.76, 7.43], [2.794, 3.078, 8.8], [1.884, 5.072, 10.985], [3.749, 7.461, 10.974], [9.442, 6.142, 11.299], [8.94, 2.442, 6.829], [2.239, 0.499, 6.114], [9.228, 8.556, 6.771], [8.087, 7.658, 6.002], [5.133, 6.892, 8.394], [8.111, 5.044, 6.404], [3.501, 2.99, 5.966], [4.367, 2.756, 8.999], [4.866, 2.257, 6.456], [10.163, 2.633, 10.662], [2.849, 6.98, 5.608], [5.316, 3.282, 12.137], [3.508, 9.333, 8.289], [3.264, 0.193, 7.395], [6.653, 6.576, 7.946], [2.259, 8.384, 7.826], [5.714, 0.772, 11.16], [0.5, 5.904, 10.784], [3.042, 6.096, 11.664], [5.795, 0.027, 9.745], [0.204, 7.961, 6.314], [2.408, 4.464, 9.593], [7.529, 2.542, 10.843], [4.71, 8.33, 11.958], [5.045, 6.931, 14.028], [9.518, 9.61, 13.656], [8.663, 4.085, 8.94], [6.36, 2.089, 11.896], [4.202, 10.137, 9.58], [8.821, 4.683, 11.53], [6.912, 3.995, 15.7], [1.853, 1.914, 9.338], [2.706, 3.842, 14.432], [9.102, 10.183, 6.519], [2.8, 1.732, 5.183], [9.939, 0.973, 8.748], [10.329, 8.053, 22.244], [1.42, 10.483, 19.088], [9.082, 2.767, 17.884], [6.829, 2.805, 22.246], [1.72, 5.338, 19.07], [1.582, 4.098, 22.618], [3.329, 1.33, 20.857], [0.21, 1.365, 16.079], [10.327, 9.304, 20.66], [3.329, 2.804, 22.244], [3.734, 8.209, 15.477], [10.407, 1.053, 18.11], [5.529, 9.377, 14.394], [9.637, 3.108, 15.62], [8.579, 1.659, 22.671], [3.329, 6.581, 20.859], [6.83, 6.58, 20.858], [8.578, 9.348, 22.618], [8.579, 5.468, 21.146], [8.518, 0.441, 19.03], [10.33, 6.582, 20.855], [1.578, 1.657, 22.669], [2.57, 0.653, 15.312], [2.507, 9.505, 16.52], [3.34, 4.238, 17.287], [10.531, 4.419, 18.479], [3.329, 8.054, 22.246], [5.079, 1.658, 22.67], [1.15, 2.653, 18.677], [2.064, 7.923, 18.635], [10.328, 1.331, 20.858], [10.152, 6.53, 17.791], [4.427, 1.407, 15.158], [5.08, 6.908, 22.67], [3.364, 6.279, 18.074], [6.828, 9.303, 20.662], [10.328, 4.055, 20.664], [7.016, 10.328, 16.552], [6.995, 9.756, 18.424], [6.246, 0.756, 14.964], [6.83, 8.053, 22.245], [7.457, 2.445, 15.685], [3.137, 1.227, 17.48], [5.075, 4.098, 22.619], [8.576, 4.1, 22.62], [10.192, 9.599, 17.341], [6.829, 1.331, 20.859], [4.935, 5.705, 19.072], [8.581, 6.907, 22.671], [5.079, 0.217, 21.146], [0.362, 4.278, 16.514], [2.851, 9.568, 14.168], [3.329, 4.054, 20.66], [3.292, 2.865, 18.638], [7.127, 3.285, 18.764], [1.578, 0.218, 21.143], [2.892, 6.546, 16.011], [5.079, 5.468, 21.146], [5.078, 9.348, 22.619], [8.578, 0.219, 21.145], [6.829, 4.053, 20.662], [8.067, 8.121, 18.432], [3.259, 9.713, 18.381], [1.577, 9.348, 22.616], [6.644, 4.466, 17.255], [8.506, 5.005, 19.047], [3.329, 9.302, 20.661], [10.329, 2.804, 22.246], [0.087, 8.262, 18.668], [1.578, 5.468, 21.146], [1.578, 6.908, 22.671], [5.117, 10.326, 19.031], [8.061, 6.311, 17.364], [5.328, 2.595, 18.771], [0.396, 0.289, 12.809], [0.79, 8.895, 10.484], [4.098, 3.301, 15.786], [0.023, 3.402, 13.891], [9.834, 9.953, 15.512], [2.042, 4.876, 15.894], [5.561, 4.183, 14.912], [4.366, 4.789, 13.276], [2.884, 10.255, 11.146], [8.278, 4.842, 15.422], [2.604, 8.38, 10.38], [1.886, 3.857, 12.049]]}, "notes_on_the_results": {"known_limit": "Where our DFT code holds a lanthanide's 4f shell in the core, it uses pslibrary's PAW files with an added f projector. That projector was set by agreement with VASP, so a repeat in VASP isn't wholly independent. "}, "run_times": ["melt and quench of 2 cells with the learned potential PET-MAD, 64 runs (158 atoms): 2,567 to 4,824 s each on 4 vCPUs (AMD EPYC, Intel Xeon).", "r²SCAN relaxation in our DFT code, 128 runs (158 atoms): 110 to 700 s each on 16 vCPUs (AMD EPYC, Intel Xeon).", "HSE06 single point in our DFT code, 4 runs (158 atoms): 462 to 659 s each on 16 vCPUs (AMD EPYC)."]}